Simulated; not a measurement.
{"formula": "Sc2InS", "space_group": "R-3m", "property": "electric field gradients and quadrupole couplings", "method": {"name": "r²SCAN", "program": "dft", "known_error": "In our tests on 74 crystals, 83 quadrupole couplings of various elements lay typically 10% from the measured ones, and within 25% four times in five, though small ones can be far off."}, "notes": ["The gradients are for atoms at rest. Vzz is the tensor's principal value of largest size. A coupling is the size of eQVzz/h, for the isotope's tabulated quadrupole moment Q (Stone, IAEA, INDC(NDS)-0833, 2021).", "Spin–orbit coupling is left out, which can move the gradients at and beside In. In our tests it moved some heavy elements' by next to nothing, and Bi's in Bi₂Se₃ by over half."], "caution": "Some of these results are doubtful; see the notes after them.", "values": {"sites": {"Sc": {"Vzz_1e21_V_per_m2": 0.22, "asymmetry": 0.0, "isotope": "45Sc", "quadrupole_coupling_size_MHz": 1.18, "highest_NQR_line_MHz": 0.252}, "In": {"Vzz_1e21_V_per_m2": -26.0, "asymmetry": 0.0, "Vzz_axis": "along c", "isotope": "115In", "quadrupole_coupling_size_MHz": 486, "highest_NQR_line_MHz": 81.0}, "S": {"Vzz_1e21_V_per_m2": 0.33, "asymmetry": 0.0, "isotope": "33S", "quadrupole_coupling_size_MHz": 0.559, "highest_NQR_line_MHz": 0.279}}}, "structure": {"cell": {"a": 3.573, "c": 22.65}, "sites": [["Sc", "6c", 0, 0, 0.2326], ["In", "3a", 0, 0, 0], ["S", "3b", 0, 0, 0.5]], "relaxed_in": "r²SCAN", "starting_structure": "a calculated one from the Alexandria database"}, "ground_state": {"method": "r²SCAN", "program": "dft", "energy_above_hull_meV_per_atom": 23, "magnetic_order": "none"}, "notes_on_the_results": {"notes": ["By Löwdin's projections, In's p orbital along the axis of Vzz holds 1.13 electrons, and the two across it 0.67 each on average. These counts move charge from anions to cations, so they compare only between sites with like neighbours, and to about 0.03 electron. In our tests such counts followed large changes of a gradient, but not always those of about 10%.", "At Sc and S, a coarser mesh of k-points may change the gradient by up to a quarter, or by 0.04 × 10²¹ V/m² where it is small."]}, "run_times": {"this_property": ["r²SCAN single point with electric field gradients, 2 runs (4 atoms): 15 s (16,000 k-points) and 15 s (6,125 k-points) on 16 vCPUs.", "r²SCAN single point (4 atoms, 2,700 k-points): 12 s on 4 vCPUs (AMD EPYC).", "Together these used 8.8 vCPU-minutes."]}}